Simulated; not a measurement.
{"formula": "MgTa2O6", "space_group": "Pbcn", "property": "point defect", "of": {"defect": "interstitial Ta"}, "method": {"name": "DD-RSH-CAM supercell at one k-point, with the atoms held where r²SCAN left them after a search in PBEsol, and corrected for its size", "program": "VASP 6.6.1, with our DFT code for the band gap and the permittivities, and pydefect 0.10.1 for the correction"}, "notes": ["Charges from +5 to −3 were calculated, in a supercell of 144 atoms whose images lie 11.4 Å apart. There, at one mean-value k-point, away from Γ, VASP relaxed 24 defect structures with PBEsol, and then, with r²SCAN, the best at each charge that the defect held. A relaxation stops, often at its first step in the second functional, once it is predicted to gain under 4 meV more in the first or 8 meV in the second, and that gain is counted. One that runs out of steps may have up to 50 meV left. The size correction (after Kumagai and Oba) uses a static permittivity of 12 to 24 by axis.", "Each charge's spin was chosen at a k-point that splits degenerate levels, and in PBEsol unless another came close there, so a higher one may be the true one. Only its likeliest places were calculated, so a lower one may have been missed. Only the nearest neighbours are listed, so longer bonds may be left out.", "The remaining notes are on the crystal's structure and ground state.", "In a wide-gap oxide of Ti, V, Nb, Ta, Mo or W, the gap in r²SCAN is typically 0 to 15% below the measured edge of absorption, by our tests."], "caution": "Some of these results are doubtful; see the notes after them.", "values": {"host_band_gap_eV": 7.14, "stable_charges": [5, 4, 3, 2, 1, 0, -1, -2, -3], "transition_levels": [{"charges": "+5/+4", "above_valence_band_eV": 4.15, "below_conduction_band_eV": 2.99}, {"charges": "+4/+3", "above_valence_band_eV": 4.19, "below_conduction_band_eV": 2.94}, {"charges": "+3/+2", "above_valence_band_eV": 5.25, "below_conduction_band_eV": 1.88}, {"charges": "+2/+1", "above_valence_band_eV": 5.46, "below_conduction_band_eV": 1.67}, {"charges": "+1/0", "above_valence_band_eV": 5.69, "below_conduction_band_eV": 1.44}, {"charges": "0/-1", "above_valence_band_eV": 5.72, "below_conduction_band_eV": 1.42}, {"charges": "-1/-2", "above_valence_band_eV": 6.04, "below_conduction_band_eV": 1.1}, {"charges": "-2/-3", "above_valence_band_eV": 6.14, "below_conduction_band_eV": 1.0}]}, "structure": {"cell": {"a": 14.19, "b": 5.713, "c": 5.038}, "sites": [["Mg", "4c", 0, 0.1606, 0.25], ["Ta", "8d", 0.1598, 0.3215, 0.7424], ["O", "8d", 0.0793, 0.1155, 0.5902], ["O", "8d", 0.0962, 0.3952, 0.0712], ["O", "8d", 0.2442, 0.3745, 0.4176]], "relaxed_in": "r²SCAN", "starting_structure": "a guess, made by putting other elements into another crystal's structure, and relaxing or resizing it with learned potentials"}, "ground_state": {"method": "r²SCAN", "program": "our DFT code", "energy_above_hull_meV_per_atom": 0, "magnetic_order": "none"}, "notes_on_the_results": {"notes": ["VASP then ran DD-RSH-CAM on nine of the defect's structures and on the perfect cell, with the atoms held. Those are the states that were stable in r²SCAN or might become so, with any other spin that lay lowest in PBEsol but that neither of the two could hold, and the hybrid hasn't tested any other charge. The valence-band top is the perfect cell's highest level, moved by r²SCAN's step from its k-point to the true top, and the gap of 7.1 eV is DD-RSH-CAM's by our DFT code. These values leave out spin–orbit coupling, which narrows the ground state's gap by 0.03 eV. DD-RSH-CAM's share of exact exchange falls from 100% at short range to 24% at long range, which is the inverse of the crystal's electronic permittivity, and is half way between at 0.3 Å. Where a band edge is made of d levels whose shell isn't full, DD-RSH-CAM's gap can be far too wide: by 1 to 3 eV in the monoxides from MnO to NiO (Liu et al., 2020, J. Phys.: Condens. Matter 32, 015502). In our tests it is 0.7 eV too wide in TiO₂, whose shell is empty, and in LiCoO₂, whose cobalt has no moment, it is 6.5 eV where HSE06 gives 4.2.", "As the Fermi level rises through the gap, the defect's charge goes from +5 to +4, then +3, then +2, then +1, then 0, then −1, then −2, then −3. (+5/+4) lies 4.15 eV above the valence-band top and 2.99 eV below the conduction-band bottom. (+4/+3) lies 4.19 eV above the valence-band top and 2.94 eV below the conduction-band bottom. (+3/+2) lies 5.25 eV above the valence-band top and 1.88 eV below the conduction-band bottom. (+2/+1) lies 5.46 eV above the valence-band top and 1.67 eV below the conduction-band bottom. (+1/0) lies 5.69 eV above the valence-band top and 1.44 eV below the conduction-band bottom. (0/−1) lies 5.72 eV above the valence-band top and 1.42 eV below the conduction-band bottom. (−1/−2) lies 6.04 eV above the valence-band top and 1.10 eV below the conduction-band bottom. (−2/−3) lies 6.14 eV above the valence-band top and 1.00 eV below the conduction-band bottom.", "Counting from the valence-band top, the study from r²SCAN's energies, in HSE06's gap of 5.8 eV, has (+5/+3) at 3.29 eV; (+3/+2) at 4.40 eV; (+2/+1) at 4.56 eV; (+1/0) at 4.80 eV; (0/−1) at 4.81 eV; (−1/−3) at 5.15 eV. That puts (+5/+3) 2.47 eV, (+3/+2) 1.36 eV, (+2/+1) 1.19 eV, (+1/0) 0.96 eV, (0/−1) 0.95 eV and (−1/−3) 0.61 eV below HSE06's conduction-band bottom.", "At a charge of +3, it has 6 O at 2.01 to 2.06 Å. At a charge of +2, with one unpaired electron and 74% of the atoms' spin on two Ta, it has 6 O at 2.03 to 2.10 Å. At a charge of +4, with one unpaired electron and 55% of the atoms' spin on one Ta, it has 6 O at 2.01 Å. At a charge of +1, it has 6 O at 1.97 to 2.13 Å. At a charge of +5, it has 6 O at 1.93 to 2.00 Å.", "At a charge of +5, DD-RSH-CAM leaves a force of 0.9 eV/Å, net of any in the perfect cell, on an atom, so that state might gain up to some tenths of an eV by relaxing.", "Where Ta has a partly filled d or f shell, its levels are less sure, since its structures and spins come from semilocal functionals, and a hybrid too can misplace such a shell. At a charge of +5 the correction for the cell's size is 2.2 eV. It takes the charge as a point, and hasn't been tested here at so high a charge, so what rests on that state is less sure than usual.", "The charges +4, +2, +1, 0 and −2 are stable by 0.12 eV at most, which is within this method's error, so they may not all be stable. In the study in r²SCAN, the last electron at a charge of −2 and −3 is bound hardly more deeply, if at all, than one that traps itself in the perfect crystal, which gains 0.62 eV with its self-interaction avoided. So it may belong or pass to the host, and those charges may not be stable."], "on_the_method": {"known_error": "This sort of defect wasn't checked systematically, but donors' levels deeper than 0.1 eV were 0.4 eV from measured ones on average, and anion vacancies' 0.2 eV."}}, "run_times": {"this_property": ["Our DFT code, r²SCAN DFPT permittivity and Born charges with their ground state (36 atoms, 24 k-points, further k-points of its own for the field's response): 24 s on 16 vCPUs (AMD EPYC).", "Our DFT code, RPA@r²SCAN dielectric matrix at one q-point with its ground state (36 atoms, 2 k-points, 1,704 empty bands, 150 eV screening cutoff): 2.1 min on 16 vCPUs (Intel Xeon).", "Our DFT code, DD-RSH-CAM single point (36 atoms, 18 k-points): 5.5 min on 16 vCPUs (Intel Xeon).", "Our DFT code, DD-RSH-CAM's screened stand-in single point with band energies (36 atoms, 18 k-points, bands at 2 k-points): 3.7 min on 16 vCPUs (Intel Xeon).", "Our DFT code, r²SCAN single point (36 atoms, 24 k-points): 12 s on 4 vCPUs (Intel Xeon).", "Our DFT code, HSE06 single point with band energies (36 atoms, 18 k-points, bands at 2 k-points): 74 s on 16 vCPUs (AMD EPYC).", "Our DFT code, r²SCAN single point with band energies (36 atoms, 50 k-points, bands at 4 k-points): 5 s on 16 vCPUs (AMD EPYC).", "Our DFT code, r²SCAN DFPT Γ-point phonons, permittivity and Born charges with their ground state (36 atoms, 24 k-points, further k-points of its own for the field's response): 77 s on 16 vCPUs (AMD EPYC).", "pydefect, finite-size charge corrections, 40 runs: 1 to 3 s each on 4 vCPUs, summing to 84 s.", "Its runs, timed or not, include those on the perfect crystal, and the semilocal search for the defect's structures."]}}